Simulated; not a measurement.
{"series": "Defects between the atoms in 4H-SiC, at a charge of −2, as scatterers of heat", "what_changes": "the guest", "about": "These values are gathered from the members' own records, and the series may have further members that aren't given here. A pair of members is compared in the methods that have both. The methods disagree on it if two put it in opposite orders, each by more than any stated margin, and it's otherwise too close to tell if one is within that margin. Signs are counted likewise. A percentage is null where the mean size is within the margin. Agreement between methods doesn't show that they're right.", "quantities": [{"quantity": "the thermal resistivity that 1e20 defects per cm³ add at 300 K, in m K/kW", "methods_and_checks": ["Each value is from VASP's force constants in that method, our T-matrix for one defect, and phono3py's Boltzmann equation, with our own sum over the three lowest branches. HSE06 and PBEsol take part of their force constants from r²SCAN, so the three aren't independent. Scattering by free carriers is left out, and for dopants that give them the measured added resistivity is typically four times r²SCAN's. For other impurities r²SCAN's is typically off by a factor of 1.6, either way. Both missed our pass mark of 1.5. Defects nearly always lower the conductivity, so the tally of signs says little here."], "members": [{"member": "O", "r²SCAN": 1.54, "HSE06": 1.48, "PBEsol": 1.67}, {"member": "Fe", "r²SCAN": 3.07, "HSE06": 2.94, "PBEsol": 3.26}], "agreement": {"all methods": {"on_each_member's_sign": {"agree": 2, "disagree": 0}, "on_each_pair's_order": {"agree": 1, "disagree": 0}}, "HSE06 against r²SCAN": {"on_each_member's_sign": {"agree": 2, "disagree": 0}, "on_each_pair's_order": {"agree": 1, "disagree": 0}, "mean_difference": -0.095, "mean_absolute_difference_as_percent_of_the_mean_size": 4.1, "mean_absolute_difference_in_changes_between_members_as_percent_of_their_mean_size": 4.6}, "PBEsol against r²SCAN": {"on_each_member's_sign": {"agree": 2, "disagree": 0}, "on_each_pair's_order": {"agree": 1, "disagree": 0}, "mean_difference": 0.16, "mean_absolute_difference_as_percent_of_the_mean_size": 6.9, "mean_absolute_difference_in_changes_between_members_as_percent_of_their_mean_size": 3.9}}}, {"quantity": "the fall in the conductivity, as a mean over directions, at 300 K with 1e20 defects per cm³, in per cent", "methods_and_checks": ["Each value is from VASP's force constants in that method, our T-matrix for one defect, and phono3py's Boltzmann equation, with our own sum over the three lowest branches. HSE06 and PBEsol take part of their force constants from r²SCAN, so the three aren't independent. Scattering by free carriers is left out, and for dopants that give them the measured added resistivity is typically four times r²SCAN's. For other impurities r²SCAN's is typically off by a factor of 1.6, either way. Both missed our pass mark of 1.5. Defects nearly always lower the conductivity, so the tally of signs says little here."], "members": [{"member": "O", "r²SCAN": 38.8, "HSE06": 40.2, "PBEsol": 40.9}, {"member": "Fe", "r²SCAN": 55.9, "HSE06": 57.1, "PBEsol": 57.5}], "agreement": {"margin": 1.0, "all methods": {"on_each_member's_sign": {"agree": 2, "disagree": 0}, "on_each_pair's_order": {"agree": 1, "disagree": 0}}, "HSE06 against r²SCAN": {"on_each_member's_sign": {"agree": 2, "disagree": 0}, "on_each_pair's_order": {"agree": 1, "disagree": 0}, "mean_difference": 1.3, "mean_absolute_difference_as_percent_of_the_mean_size": 2.7, "mean_absolute_difference_in_changes_between_members_as_percent_of_their_mean_size": 1.2}, "PBEsol against r²SCAN": {"on_each_member's_sign": {"agree": 2, "disagree": 0}, "on_each_pair's_order": {"agree": 1, "disagree": 0}, "mean_difference": 1.85, "mean_absolute_difference_as_percent_of_the_mean_size": 3.9, "mean_absolute_difference_in_changes_between_members_as_percent_of_their_mean_size": 2.9}}}]}